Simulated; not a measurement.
{"formula": "NaBiO2", "space_group": "C2/c", "property": "dielectric response", "method": {"name": "r²SCAN perturbation theory, at 0 K", "program": "dft", "known_error": "In our tests of r²SCAN on salts of Pb or Bi, without spin–orbit coupling, the static permittivity was typically 17% from the measured one and up to 68% (12 crystals), and no electronic permittivity under 10 was compared with a measurement."}, "notes": ["The indices and the reflectance, at normal incidence, hold well below the gap and above the vibrations, and the polarisability is by Clausius and Mossotti's relation. A single permittivity is a mean over directions, and the single index and the reflectance follow from the mean electronic permittivity. The principal indices are listed lowest first, and the birefringence is their spread.", "Tensors have x along a and y in the plane of a and b, and a Born tensor is that of the atom at its site's listed position, with a row for each direction of the field.", "The listed frequencies are harmonic, at Γ and transverse, with each degenerate set given once. Stability away from Γ wasn't calculated.", "The remaining notes are on the crystal's structure and ground state.", "The gap in r²SCAN is typically 20 to 30% too narrow, by our tests."], "caution": "Some of these results are doubtful; see the notes after them.", "structure": {"cell": {"a": 7.374, "b": 7.223, "c": 5.883, "beta": 127.64}, "sites": [["Na", "4e", 0, 0.1275, 0.25], ["Bi", "4e", 0, 0.6182, 0.25], ["O", "8f", 0.2114, 0.4237, 0.249]], "relaxed_in": "r²SCAN", "starting_structure": "a measured one from the Crystallography Open Database"}, "values": {"static_permittivity": 17.8, "electronic_permittivity": 4.76, "ionic_permittivity": 13.0, "refractive_index": 2.18, "principal_refractive_indices": [2.089, 2.117, 2.33], "birefringence": 0.242, "reflectance_below_the_gap": 0.138, "electronic_polarisability_Å3_per_formula_unit": 8.24, "static_permittivity_tensor": [[19.3, 0, -11.2], [0, 10.5, 0], [-11.2, 0, 23.5]], "electronic_permittivity_tensor": [[5.01, 0, -0.52], [0, 4.48, 0], [-0.52, 0, 4.78]], "born_charges_e": [{"site": "Na", "mean": 1.16, "tensor": [[1.13, 0, 0.07], [0, 1.17, 0], [0.06, 0, 1.19]]}, {"site": "Bi", "mean": 3.46, "tensor": [[3.64, 0, -1.16], [0, 2.86, 0], [-1.21, 0, 3.89]]}, {"site": "O", "mean": -2.31, "tensor": [[-2.39, 1.42, 0.55], [0.9, -2.02, -0.14], [0.58, -0.58, -2.54]]}], "infrared_active_frequencies_cm-1": [116, 143, 144, 195, 242, 264, 357, 417, 494], "permittivity_that_each_adds": [3.17, 1.11, 1.62, 0.53, 4.47, 0.22, 0.11, 1.23, 0.56], "other_optical_frequencies_cm-1": [75, 122, 133, 137, 148, 195, 227, 237, 324, 382, 446, 480], "highest_polar_longitudinal_frequency_cm-1": 589}, "ground_state": {"method": "r²SCAN", "program": "dft", "energy_above_hull_meV_per_atom": 0, "magnetic_order": "none"}, "notes_on_the_results": {"notes": ["The k-mesh may be coarse for the vibrations. It wasn't refined further, since a small error in their forces would change the static permittivity by under 4%.", "Of the 13.0 that the ions add to the mean permittivity, 4.47 comes from the vibration at 242 cm⁻¹ (kinetic energy 65% O and 34% Na), 3.17 from that at 116 cm⁻¹ (65% O and 33% Na) and 1.62 from that at 144 cm⁻¹ (62% Na, 21% O and 17% Bi). The polar vibrations' mean frequency, weighted by what each adds and taken over inverse squares, is 166 cm⁻¹.", "The lowest optical vibration's kinetic energy is 88% Bi, and the highest one's 94% O.", "The structure's symmetry forbids piezoelectricity."]}, "run_times": {"this_property": ["r²SCAN DFPT Γ-point phonons, permittivity and Born charges with their ground state (8 atoms, 120 k-points, further k-points of its own for the field's response): 30 s on 16 vCPUs (AMD EPYC)."]}}